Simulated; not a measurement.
{"formula": "Sc8P3Te3S", "space_group": "R-3m", "property": "relaxed structure and formation energy", "method": {"name": "r²SCAN", "program": "dft", "known_error": "On compounds other than oxides and halides in our tests, it missed measured formation enthalpies by 0.06 eV per atom and volumes by 1.6% on average. Its competing phases and elements may have used any of our builds. Put on one zero, their energies agreed within 0.13 meV per atom in nine of ten, but about one magnetic run in fifty ended in another state."}, "notes": ["A learned potential took the relaxation's first steps, and DFT finished it. No distortion of lower symmetry was looked for, except any that an order of spins or orbitals brings, so the crystal may be unstable against one.", "The values with spin–orbit coupling rest on a further run, with no atom moved. All the others leave it out.", "The hull is built from a list of measured and predicted phases of these elements, in the same method. Most of those were relaxed by a learned potential and then loosely by DFT, which in a few left the potential's cell as it was.", "In our tests the cohesive energies of 22 transition metals missed by 0.4 eV per atom on average, and a compound carries its elements' errors in proportion.", "The states at the Fermi level are averaged over about 0.1 eV.", "A label such as Sc1 counts that element's sites, in the structure's order.", "The formation energy is relative to hcp Sc (ferromagnetic in r²SCAN, unlike the real metal; the moments lower that metal by about 40 meV per Sc atom), black P (measured enthalpies usually start from red P or else from white P, which lies higher), trigonal Te and orthorhombic S₈.", "Our list of phases has no other structure of this formula, so none was compared."], "values": {"formation_energy_eV_per_atom": -1.495, "energy_above_hull_meV_per_atom": 81, "cohesive_energy_eV_per_atom": 4.97, "band_gap_eV": 0.0, "states_at_fermi_level_per_eV_per_atom": 0.47, "unenhanced_sommerfeld_coefficient_mJ_per_K2_per_mol_of_atoms": 1.11, "density_g_per_cm3": 4.28, "volume_Å3_per_atom": 22.42, "magnetic_order": "none", "formation_energy_with_spin_orbit_eV_per_atom": -1.491, "band_gap_with_spin_orbit_eV": 0.0, "states_at_fermi_level_with_spin_orbit_per_eV_per_atom": 0.47, "dimensions_of_bonding": 3, "is_polar": false, "nearest_neighbours_Å": {"Sc–P": 2.58, "Sc–S": 2.64, "Sc–Te": 2.94}, "neighbours": {"Sc1": "3 P at 2.58 Å, 3 Te at 2.96 Å and 3 Sc at 3.48 Å [ScP₃Te₃ octahedron, angles 81 to 96°]", "Sc2": "2 P at 2.60 Å, 1 S at 2.64 Å, 2 Te at 2.94 Å and 3 Sc (1 at 3.48 and 2 at 3.56 Å) [ScP₂STe₂ square pyramid]", "P": "6 Sc (2 at 2.58 and 4 at 2.60 Å)", "Te": "6 Sc (4 at 2.94 and 2 at 2.96 Å)", "S": "6 Sc at 2.64 Å"}, "lowest_mixture_of_other_formulas": [{"formula": "Sc2PTe", "space_group": "P6_3/mmc", "share_of_atoms": 0.8, "formation_energy_eV_per_atom": -1.615, "structure_is_by_analogy": true}, {"formula": "ScS", "space_group": "P6_3/mmc", "share_of_atoms": 0.133, "formation_energy_eV_per_atom": -2.123, "structure_is_by_analogy": true}, {"formula": "Sc", "share_of_atoms": 0.067}], "energy_above_that_mixture_meV_per_atom": 81}, "structure": {"cell": {"a": 7.681, "c": 19.747}, "sites": [["Sc", "6c", 0, 0, 0.2339], ["Sc", "18h", 0.1644, 0.8356, 0.0968], ["P", "9d", 0.5, 0, 0.5], ["Te", "9e", 0.5, 0, 0], ["S", "3b", 0, 0, 0.5]], "relaxed_in": "r²SCAN", "before_relaxation": {"source": "a calculated one from the Alexandria database", "space_group": "R-3m", "cell": {"a": 7.678, "c": 19.834}, "sites": [["Sc", "6c", 0, 0, 0.2338], ["Sc", "18h", 0.1653, 0.8347, 0.0973], ["P", "9d", 0.5, 0, 0.5], ["Te", "9e", 0.5, 0, 0], ["S", "3b", 0, 0, 0.5]]}}, "notes_on_the_results": {"notes": ["Through its 3 P and 3 Te, Sc1 shares edges with 12 Sc, and corners with 6 Sc (Sc–P/Te–Sc 180°). Through its 2 P, 2 Te and 1 S, Sc2 shares edges with 8 Sc, and corners with 9 Sc (Sc–P/Te/S–Sc 94 to 180°).", "No lower state came from starting with parallel spins."]}, "run_times": {"relaxation_and_ground_state": ["The learned potential PET-MAD, first guess at the structure, which DFT may not use (15 atoms): 15 s on 4 vCPUs (AMD EPYC).", "r²SCAN single point, 4 runs (15 atoms): from 12 s (100 k-points, light settings) to 21 s (100 k-points, spin-polarised, light settings) on 4 vCPUs (AMD EPYC), summing to 65 s.", "r²SCAN single point (15 atoms, 320 k-points): 11 s on 16 vCPUs (AMD EPYC).", "r²SCAN relaxation (15 atoms, 5×5×5 k-mesh, 5 steps): 11 s on 16 vCPUs (AMD EPYC).", "r²SCAN single point with band energies (15 atoms, 5×5×5 k-mesh, bands at 101 k-points): 19 s on 16 vCPUs (AMD EPYC).", "r²SCAN single point with density of states (15 atoms, 4×4×4 k-mesh, 8×8×8 k-mesh for the density of states): 13 s on 16 vCPUs (AMD EPYC).", "r²SCAN+SOC single point with density of states (15 atoms, 4×4×4 k-mesh, 8×8×8 k-mesh for the density of states): 28 s on 16 vCPUs (AMD EPYC).", "Together these used 27 vCPU-minutes."]}}